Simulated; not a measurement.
{"formula": "NaI", "space_group": "Fm-3m", "property": "the elastic constants, and the bulk, shear and Young's moduli", "method": {"name": "small strains, starting from the crystal as relaxed in PBEsol", "program": "our DFT code", "run_in": "PBEsol", "as_run": ["Our DFT code strained the relaxed crystal, in PBEsol."], "in_general": "The cell is strained slightly along each independent direction, its atoms are relaxed, and the elastic constants are read from the stresses, in the ground state's own method and magnetic order. The moduli are Hill's means for a dense polycrystal at 0 K. They say how a perfect crystal gives at first, and nothing of when it yields or breaks. Our DFT code, VASP or ABINIT gives the forces and stresses, and our own scripts fit the constants to them. Outside our DFT code they also relax the atoms, and they correct VASP's stress for its cutoff."}, "notes": ["Our DFT code strained the relaxed crystal, in PBEsol."], "structure": {"cell": {"a": 6.405}, "sites": [["Na", "4a", 0, 0, 0], ["I", "4b", 0.5, 0.5, 0.5]], "relaxed_in": "PBEsol", "starting_structure": "a measured one from the Crystallography Open Database"}, "values": {"bulk_modulus_in_GPa": 17, "shear_modulus_in_GPa": 9, "Young's_modulus_in_GPa": 23}, "notes_on_the_results": {"notes": ["Elastic constants in GPa (atoms relaxed under strains of about 1%): C₁₁ = 35.9, C₁₂ = 7.6, C₄₄ = 6.8.", "A polycrystal, by Hill's mean: bulk modulus 17.0 GPa, shear modulus 9.2 GPa, Young's modulus 23.3 GPa, Poisson's ratio 0.27."]}, "run_times": {"this_calculation": ["Our DFT code, PBEsol relaxation in a fixed cell for the elastic constants, 2 runs (2 atoms, 7×7×7 k-mesh, 1 step): 2 to 4 s each on 4 vCPUs (Intel Xeon)."]}}